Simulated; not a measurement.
{"formula": "Ca3Ag2In9", "space_group": "Immm", "property": "electric field gradients and quadrupole couplings", "method": {"name": "r²SCAN", "program": "dft", "known_error": "In our tests on 74 crystals, 83 quadrupole couplings of various elements lay typically 10% from the measured ones, and within 25% four times in five, though small ones can be far off."}, "notes": ["Spin–orbit coupling is left out, which can move the gradients at and beside In. In our tests it moved some heavy elements' by next to nothing, and Bi's in Bi₂Se₃ by over half."], "caution": "Some of these results are doubtful; see the notes after them.", "values": {"sites": null}, "structure": {"cell": {"a": 4.733, "b": 10.721, "c": 13.761}, "sites": [["Ca", "2a", 0, 0, 0], ["Ca", "4i", 0, 0, 0.3001], ["Ag", "4h", 0, 0.1736, 0.5], ["In", "2d", 0.5, 0, 0.5], ["In", "8l", 0, 0.287, 0.1426], ["In", "8l", 0, 0.3676, 0.3516]], "relaxed_in": "r²SCAN", "starting_structure": "a calculated one from the Alexandria database"}, "ground_state": {"method": "r²SCAN", "program": "dft", "energy_above_hull_meV_per_atom": 18, "magnetic_order": "none"}, "notes_on_the_results": {"notes": ["The gradients are for atoms at rest. Vzz is the tensor's principal value of largest size, in 10²¹ V/m², and η its asymmetry. C_Q is the size of eQVzz/h, for ¹¹⁵In, which has spin 9/2 and Q = +772 mb (Stone, IAEA, INDC(NDS)-0833, 2021). A site's number counts its element's sites in the structure's order. None is given as a value, since a gradient at In didn't settle.", "The gradient at In1 didn't settle, since its Vzz of about +0.63 changes by 0.19 on a coarser mesh of k-points.", "At In2, Vzz = +8.00 at 80° to its shortest bond (to In) and η = 0.80, so ¹¹⁵In has C_Q = 149 MHz and its highest NQR line at 23.6 MHz.", "At In3, Vzz = −3.35 along a and η = 0.93, so ¹¹⁵In has C_Q = 62.6 MHz and its highest NQR line at 9.66 MHz.", "By Löwdin's projections, In2's p orbital along the axis of Vzz holds 0.64 electrons, and the two across it 0.78 each on average; In3's p orbital along the axis of Vzz holds 0.81 electrons, and the two across it 0.77 each on average. These counts move charge from anions to cations, so they compare only between sites with like neighbours, and to about 0.03 electron. In our tests an imbalance of under 0.2 electron followed the gradient poorly.", "Vzz at other sites: Ca1 +0.96, Ca2 +0.58, Ag +0.73. Vzz at Ag is unsure, since it changes much with the k-points.", "At another element's site that isn't called unsure, a coarser mesh of k-points may change the gradient by up to a quarter, or by 0.04 × 10²¹ V/m² where it is small."]}, "run_times": {"this_property": ["r²SCAN single point with electric field gradients, 2 runs (14 atoms): 14 s (288 k-points) and 21 s (640 k-points) on 16 vCPUs (AMD EPYC).", "r²SCAN single point (14 atoms, 288 k-points): 21 s on 16 vCPUs (AMD EPYC).", "Together these used 15 vCPU-minutes."]}}